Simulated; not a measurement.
{"formula": "Nb2AuSn", "space_group": "I4/mmm", "property": "phonon-limited electrical resistivity", "method": {"name": "Harmonic phonons and their coupling to the electrons by linear response in r²SCAN, without spin–orbit coupling, and then the Boltzmann equation, whose result our own script scales to the converged plasma energy", "program": "dft", "known_error": "In our tests it gave 0.35 to 1.6 times the measured resistivities of 37 compounds, and typically 0.85 times."}, "notes": ["The mesh of phonons stands for a supercell 11 Å wide. The electrons' smearing of 0.4 eV, with which the phonons were calculated, can hide a weak charge-density wave. For the sums over the Fermi surface, the phonons and their coupling were interpolated onto a much denser mesh.", "The resistivity that is given without an axis is the inverse of the conductivity's mean over directions, the mean free path is a mean too, and the plasma energy a root mean square.", "Spin–orbit coupling is left out, which may matter with Au.", "In our tests on 20 superconductors, λ in r²SCAN was typically 1.5 times the value inferred from experiment."], "values": {"resistivity_300K_microohm_cm": 13, "resistivity_by_axis_300K_microohm_cm": {"a": 10, "c": 25}, "resistivity_rise_300K_percent_per_K": 0.36, "resistivity_77K_microohm_cm": 2.0, "resistivity_of_8nm_wire_along_best_of_three_axes_300K_microohm_cm": 28, "current_weighted_mean_free_path_300K_nm": 14, "drude_lifetime_300K_fs": 18, "electronic_thermal_conductivity_by_wiedemann_franz_300K_W_per_m_K": 58, "plasma_energy_eV": 4.6, "plasma_energy_by_axis_eV": {"a": 5.2, "c": 3.4}, "root_mean_square_fermi_speed_1e6_m_per_s": 0.71, "states_of_both_spins_at_fermi_level_per_eV_per_atom": 0.3, "electron_phonon_coupling_lambda": 0.23, "transport_electron_phonon_coupling": 0.24, "phonon_energy_below_which_half_of_the_transport_coupling_lies_meV": 16, "phonon_energy_below_which_half_of_the_resistivity_at_77K_lies_meV": 13}, "structure": {"cell": {"a": 4.06, "c": 8.867}, "sites": [["Nb", "4d", 0, 0.5, 0.25], ["Au", "2a", 0, 0, 0], ["Sn", "2b", 0, 0, 0.5]], "relaxed_in": "r²SCAN", "starting_structure": "a calculated one from the Alexandria database"}, "ground_state": {"method": "r²SCAN", "program": "dft", "energy_above_hull_meV_per_atom": 0, "magnetic_order": "none"}, "notes_on_the_results": {"notes": ["In μΩ cm, the resistivity is 1207 times the transport coupling, λ_tr, over the square of the plasma energy in eV, times 0.96 for how fully 300 K excites the phonons, and times 0.99 for the rest: the current favours the states that scatter least, and the bands change within kT of the Fermi level. The rise with temperature and the value at 77 K are by Ziman's formula, which at 77 K lay 10 to 80% above the full Boltzmann equation in our tests.", "The wire is a square one along a, the best of three directions at right angles, whose walls scatter every electron diffusely. Wires in other directions may differ: in our two tests on cubic metals, they gave up to 7% more in NiAl, and about twice as much in ReO₃.", "The mean free path isn't scaled to the converged plasma energy, and its convergence with the mesh for the Fermi surface wasn't checked. With an eighth of the points on the mesh for the Fermi surface, the resistivity comes out 1% higher, and the wire's differs by under 1%. The full mesh's density of states is within 3% of the converged one. The phonons' own mesh wasn't refined. At q = (0.5, 0, 0.5) in the reciprocal axes of the cell that is given, where a distortion would double the primitive cell, the phonons are merely interpolated, so an instability there could be missed."]}, "run_times": {"this_property": ["r²SCAN single point (4 atoms, 128 k-points): 5 s on 4 vCPUs (Intel Xeon).", "r²SCAN relaxation (4 atoms, 600 k-points, 3 steps): 15 s on 4 vCPUs (Intel Xeon).", "r²SCAN relaxation (4 atoms, 3,200 k-points, 2 steps): 8 s on 16 vCPUs (Intel Xeon).", "r²SCAN DFPT electron–phonon coupling with its ground state, Boltzmann resistivity and Eliashberg equations (4 atoms, 432 k-points, 16-point q-mesh, 8,192-point fine k- and q-mesh): 46 min on 16 vCPUs (Intel Xeon).", "Together these used 12 vCPU-hours."]}}